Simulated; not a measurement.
{"formula": "La4Bi3Se", "space_group": "P2/c", "property": "electric field gradients and quadrupole couplings", "method": {"name": "r²SCAN+rVV10", "program": "dft", "known_error": "In our tests on 74 crystals, 83 quadrupole couplings of various elements lay typically 10% from the measured ones, and within 25% four times in five, though small ones can be far off."}, "notes": ["The gradients are for atoms at rest. Vzz is the tensor's principal value of largest size. A coupling is the size of eQVzz/h, for the isotope's tabulated quadrupole moment Q (Stone, IAEA, INDC(NDS)-0833, 2021, and for Bi arXiv:2503.19488). A site's number counts its element's sites in the structure's order. The gradients are calculated with harder PAW data than usual, which can change the gradients at elements other than Bi by about a tenth.", "Spin–orbit coupling is left out, which can move the gradients at and beside Bi. In our tests it moved some heavy elements' by next to nothing, and Bi's in Bi₂Se₃ by over half."], "caution": "Some of these results are doubtful; see the notes after them.", "structure": {"cell": {"a": 7.949, "b": 9.196, "c": 7.961, "beta": 109.43}, "sites": [["La", "4g", 0.2532, 0.1298, 0.005], ["La", "4g", 0.2581, 0.3795, 0.4989], ["Bi", "2e", 0, 0.1261, 0.25], ["Bi", "2e", 0, 0.6238, 0.25], ["Bi", "2f", 0.5, 0.8737, 0.25], ["Se", "2f", 0.5, 0.3771, 0.25]], "relaxed_in": "r²SCAN+rVV10", "starting_structure": "a calculated one from the Alexandria database"}, "values": {"sites": {"La1": {"Vzz_1e21_V_per_m2": 4.57, "asymmetry": 0.28, "isotope": "139La", "quadrupole_coupling_size_MHz": 22.8, "highest_NQR_line_MHz": 4.84}, "La2": {"Vzz_1e21_V_per_m2": -4.44, "asymmetry": 0.26, "isotope": "139La", "quadrupole_coupling_size_MHz": 22.1, "highest_NQR_line_MHz": 4.7}, "Bi1": {"Vzz_1e21_V_per_m2": -3.11, "asymmetry": 0.4, "Vzz_axis": "at 17° to its shortest bond (to La)", "isotope": "209Bi", "quadrupole_coupling_size_MHz": 31.8, "highest_NQR_line_MHz": 5.22}, "Bi2": {"Vzz_1e21_V_per_m2": 3.57, "asymmetry": 0.81, "Vzz_axis": "along a", "isotope": "209Bi", "quadrupole_coupling_size_MHz": 36.4, "highest_NQR_line_MHz": 5.73}, "Bi3": {"Vzz_1e21_V_per_m2": -2.97, "asymmetry": 0.36, "Vzz_axis": "at 53° to its shortest bond (to La)", "isotope": "209Bi", "quadrupole_coupling_size_MHz": 30.3, "highest_NQR_line_MHz": 5.0}, "Se": {"Vzz_1e21_V_per_m2": 0.97, "asymmetry": 0.88}}}, "ground_state": {"method": "r²SCAN+rVV10", "program": "dft", "energy_above_hull_meV_per_atom": 15, "magnetic_order": "none"}, "notes_on_the_results": {"notes": ["At Bi1, a coarser mesh of k-points changes the gradient by 6%.", "At Bi2, a coarser mesh of k-points changes the gradient by 6%.", "By Löwdin's projections, Bi1's p orbital along the axis of Vzz holds 1.28 electrons, and the two across it 1.28 each on average; Bi2's p orbital along the axis of Vzz holds 1.29 electrons, and the two across it 1.28 each on average; Bi3's p orbital along the axis of Vzz holds 1.28 electrons, and the two across it 1.28 each on average. These counts move charge from anions to cations, so they compare only between sites with like neighbours, and to about 0.03 electron. In our tests an imbalance of under 0.2 electron followed the gradient poorly.", "At La1, La2 and Se, a coarser mesh of k-points may change the gradient by up to a quarter, or by 0.04 × 10²¹ V/m² where it is small.", "Where the asymmetry is near 1, Vzz's sign and axis say little."]}, "run_times": {"this_property": ["r²SCAN+rVV10 single point with electric field gradients, 2 runs (16 atoms, 800 eV cutoff): 73 s (180 k-points) and 2.3 min (384 k-points) on 16 vCPUs (AMD EPYC).", "r²SCAN+rVV10 single point (16 atoms, 180 k-points): 70 s on 16 vCPUs (Intel Xeon).", "Together these used 74 vCPU-minutes."]}}